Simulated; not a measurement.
{"formula": "LuSF", "space_group": "R-3m", "property": "band gap", "method": {"name": "HSE06, without phonons or spin–orbit coupling, but for the values that name the coupling", "program": "dft", "known_error": "In our tests on 150 semiconductors to which it gave 1 to 4 eV, HSE06 missed the measured gap by 0.3 eV on average, and was up to about 1 eV too narrow in ionic ones."}, "notes": ["In our tests on 16 gaps under 4 eV, HSE06 with the coupling was 0.2 eV narrower than measured on average, and it can be 1 eV narrower in an ionic crystal.", "Coordinates of k are in the reciprocal axes of the conventional cell.", "The remaining notes are on the crystal's structure and ground state.", "A real form can lie above another if it is made at high pressure or temperature. DFT can also misrank two forms, as r²SCAN puts rutile above anatase, and hcp Co above bcc."], "caution": "The crystal's structure or ground state is in some doubt; see the notes after the results.", "values": {"band_gap_eV": 3.37, "gap_type": "indirect", "valence_top_at": "Γ", "conduction_bottom_at": "zone-boundary point k = (0, 0.5, 1)", "least_direct_gap_eV": 4.32, "least_direct_gap_at": "zone-boundary point k = (0, 0.5, 1)", "band_gap_with_spin_orbit_eV": 3.32}, "structure": {"cell": {"a": 3.913, "c": 24.841}, "sites": [["Lu", "3a", 0, 0, 0], ["Lu", "3b", 0, 0, 0.5], ["S", "6c", 0, 0, 0.1088], ["F", "6c", 0, 0, 0.3189]], "relaxed_in": "r²SCAN", "starting_structure": "a measured one from the Crystallography Open Database"}, "ground_state": {"method": "r²SCAN", "program": "dft", "energy_above_hull_meV_per_atom": 22, "band_gap_eV": 2.72, "magnetic_order": "none"}, "notes_on_the_results": {"notes": ["The gap with spin–orbit coupling is HSE06's, less the 0.05 eV that the coupling takes from the gap in r²SCAN on this structure.", "The remaining notes are on the crystal's structure and ground state.", "The crystal lies 22 meV per atom above another structure of this formula, one from our own calculations in space group Pnma."]}, "run_times": {"this_property": ["HSE06 single point with band energies (6 atoms, 100 k-points, bands at 2 k-points): 16 s on 16 vCPUs (AMD EPYC).", "r²SCAN+SOC single point with band energies (6 atoms, 100 k-points, with a search for the band edges over many further k-points): 7 s on 16 vCPUs (AMD EPYC).", "Together these used 6.1 vCPU-minutes.", "Of these, the runs added for a study of the band edges with spin–orbit coupling (methods run: r²SCAN+SOC) used 1.9 vCPU-minutes.", "A calculation may also rest on runs that weren't added for it."]}}